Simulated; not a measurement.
{"formula": "CsLa(SeO3)2", "space_group": "C2/c", "property": "Bader charges", "method": {"name": "r²SCAN, with Bader's analysis of the density", "program": "our DFT code", "known_error": "In our tests on over 100 crystals, our DFT code's and VASP's mean charges of an element differed by 0.01 e in the median, and by about 0.3 e at most, in perchlorates, where our DFT code's match a calculation with all the electrons."}, "notes": ["A Bader charge is not an oxidation state: in a salt it's usually smaller, and in an alloy it also counts how the atoms share the space.", "Our own script averages the atoms' charges, and gives any maximum of the density on a bond between two like atoms of a non-metal or metalloid to those atoms.", "The remaining notes are on the crystal's structure and ground state.", "The gap in r²SCAN is typically 20 to 30% too narrow, by our tests."], "values": {"mean_charges_e": {"Cs": 0.89, "La": 2.28, "Se": 2.0, "O": -1.2}, "mean_basin_volumes_Å3": {"Cs": 34.7, "La": 18.6, "Se": 16.1, "O": 16.8}}, "structure": {"cell": {"a": 9.014, "b": 10.922, "c": 8.014, "beta": 109.08}, "sites": [["Cs", "4e", 0, 0.1625, 0.25], ["La", "4e", 0, 0.5607, 0.25], ["Se", "8f", 0.2067, 0.1191, 0.8025], ["O", "8f", 0.0967, 0.3909, 0.0694], ["O", "8f", 0.1788, 0.2681, 0.7444], ["O", "8f", 0.2282, 0.047, 0.6248]], "relaxed_in": "r²SCAN", "starting_structure": "a calculated one from the Alexandria database"}, "ground_state": {"method": "r²SCAN", "program": "our DFT code", "energy_above_hull_meV_per_atom": 0, "magnetic_order": "none"}, "run_times": {"this_property": ["Our DFT code, r²SCAN single point with Bader charges (20 atoms, 120 k-points): 14 s on 16 vCPUs (AMD EPYC)."]}}